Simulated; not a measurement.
{"formula": "Mg2Ag3Al", "space_group": "Cmmm", "property": "relaxed structure and formation energy", "method": {"name": "r²SCAN", "program": "dft", "known_error": "On alloys and other crystals with few anions or none in our tests, it missed measured formation enthalpies by 0.05 eV per atom and volumes by 1.5% on average. Its competing phases and elements may have used any of our builds. Put on one zero, their energies agreed within 0.13 meV per atom in nine of ten, but about one magnetic run in fifty ended in another state."}, "notes": ["A learned potential took the relaxation's first steps, and DFT finished it. No distortion of lower symmetry was looked for, except any that an order of spins or orbitals brings, so the crystal may be unstable against one.", "The hull is built from a list of measured and predicted phases of these elements, in the same method. Most of those were relaxed by a learned potential and then loosely by DFT, which in a few left the potential's cell as it was.", "In our tests the cohesive energies of 22 transition metals missed by 0.4 eV per atom on average, and a compound carries its elements' errors in proportion.", "The states at the Fermi level are averaged over about 0.1 eV.", "A label such as Mg1 counts that element's sites, in the structure's order.", "The formation energy is relative to hcp Mg, fcc Ag and fcc Al.", "Our list of phases has no other structure of this formula, so none was compared."], "values": {"formation_energy_eV_per_atom": -0.166, "energy_above_hull_meV_per_atom": 11, "cohesive_energy_eV_per_atom": 2.77, "band_gap_eV": 0.0, "states_at_fermi_level_per_eV_per_atom": 0.22, "unenhanced_sommerfeld_coefficient_mJ_per_K2_per_mol_of_atoms": 0.53, "density_g_per_cm3": 6.4, "volume_Å3_per_atom": 17.27, "magnetic_order": "none", "dimensions_of_bonding": 3, "is_polar": false, "nearest_neighbours_Å": {"Ag–Al": 2.75, "Mg–Ag": 2.79}, "neighbours": {"Mg1": "8 Ag (4 at 2.85 and 4 at 2.93 Å) and 6 Mg (4 at 3.23 and 2 at 3.28 Å)", "Mg2": "8 Ag (4 at 2.79 and 4 at 2.82 Å), 4 Al at 3.21 Å and 2 Mg at 3.28 Å", "Mg3": "8 Ag (2 at 2.83, 2 at 2.85 and 4 at 2.88 Å), 4 Mg (2 at 3.23 and 2 at 3.28 Å) and 2 Al at 3.28 Å", "Ag1": "2 Al at 2.76 Å, 6 Mg (2 at 2.79, 2 at 2.83 and 2 at 2.85 Å) and 6 Ag (1 at 3.19, 4 at 3.29 and 1 at 3.37 Å)", "Ag2": "3 Al (1 at 2.75 and 2 at 2.77 Å), 5 Mg at 2.82 to 2.93 Å and 5 Ag (1 at 3.09, 2 at 3.16 and 2 at 3.29 Å)", "Al": "8 Ag (2 at 2.75, 2 at 2.76 and 4 at 2.77 Å) and 4 Mg (2 at 3.21 and 2 at 3.28 Å)"}, "shortest_distances_of_other_pairs_Å": {"Al–Al": 3.31}, "lowest_mixture_of_other_formulas": [{"formula": "Mg5Ag6Al", "space_group": "Immm", "share_of_atoms": 0.5, "formation_energy_eV_per_atom": -0.197, "structure_is_from": "Alexandria"}, {"formula": "MgAg2Al", "space_group": "Fm-3m", "share_of_atoms": 0.5, "formation_energy_eV_per_atom": -0.158, "structure_is_from": "the Materials Project"}], "energy_above_that_mixture_meV_per_atom": 11}, "structure": {"cell": {"a": 4.584, "b": 13.789, "c": 6.559}, "sites": [["Mg", "2a", 0, 0, 0], ["Mg", "2d", 0, 0, 0.5], ["Mg", "4i", 0, 0.335, 0], ["Ag", "4l", 0, 0.5, 0.2571], ["Ag", "8n", 0, 0.1714, 0.2643], ["Al", "4j", 0, 0.3367, 0.5]], "relaxed_in": "r²SCAN", "before_relaxation": {"source": "a calculated one from the Alexandria database", "space_group": "Cmmm", "cell": {"a": 4.658, "b": 13.966, "c": 6.547}, "sites": [["Mg", "2a", 0, 0, 0], ["Mg", "2d", 0, 0, 0.5], ["Mg", "4i", 0, 0.3348, 0], ["Ag", "4l", 0, 0.5, 0.2554], ["Ag", "8n", 0, 0.1715, 0.2635], ["Al", "4j", 0, 0.338, 0.5]]}}, "notes_on_the_results": {"notes": ["The relaxed crystal is itself among the listed phases, one from Alexandria.", "No lower state came from starting with parallel spins."]}, "run_times": {"relaxation_and_ground_state": ["The learned potential PET-MAD, first guess at the structure, which DFT may not use (12 atoms): 16 s on 4 vCPUs (AMD EPYC).", "r²SCAN single point, 4 runs (12 atoms): from 12 s (160 k-points, light settings) to 20 s (160 k-points, spin-polarised, light settings) on 4 vCPUs (AMD EPYC), summing to 69 s.", "r²SCAN single point (12 atoms, 432 k-points): 10 s on 16 vCPUs (AMD EPYC).", "r²SCAN relaxation, 2 runs (12 atoms): 13 s (192 k-points, 6 steps) and 18 s (432 k-points, 5 steps) on 16 vCPUs (AMD EPYC).", "r²SCAN single point with band energies (12 atoms, 192 k-points, bands at 188 k-points): 11 s on 16 vCPUs (AMD EPYC).", "Together these used 20 vCPU-minutes."]}}